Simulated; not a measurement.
{"formula": "C6H4N2O7", "space_group": "P2_1", "property": "spin–orbit splittings at the band edges", "method": {"name": "r²SCAN with spin–orbit coupling", "program": "dft", "known_error": "In our tests on 11 semiconductors with no atom heavier than tellurium, r²SCAN's split-off energies were typically 5% under the measured ones (in Carrier and Wei, arXiv:cond-mat/0403409), while its gaps are usually too narrow, and its spin splittings have had only one test against measurement (Sakano et al., arXiv:1205.3005)."}, "notes": ["The bands, and so the gap, were made self-consistent with spin–orbit coupling, with no atom moved.", "Coordinates of k are in the reciprocal axes of the conventional cell.", "The remaining notes are on the crystal's structure and ground state.", "In a crystal of molecules, the gap in r²SCAN+rVV10 was typically 35 to 45% narrower than by G₀W₀ in our tests."], "structure": {"cell": {"a": 6.384, "b": 4.774, "c": 11.51, "beta": 92.25}, "sites": [["C", "2a", 0.0629, 0, 0.3616], ["C", "2a", 0.0872, 0.3757, 0.2128], ["C", "2a", 0.115, 0.7987, 0.8305], ["C", "2a", 0.1346, 0.433, 0.6822], ["C", "2a", 0.1761, 0.2243, 0.3102], ["C", "2a", 0.2229, 0.5714, 0.7781], ["H", "2a", 0.2211, 0.2643, 0.6436], ["H", "2a", 0.2843, 0.9129, 0.4694], ["H", "2a", 0.3284, 0.595, 0.2084], ["H", "2a", 0.4441, 0.5915, 0.8901], ["O", "2a", 0.1291, 0.1485, 0.9684], ["O", "2a", 0.1404, 0.8474, 0.4491], ["O", "2a", 0.19, 0.5791, 0.1647], ["O", "2a", 0.3866, 0.8574, 0.9645], ["O", "2a", 0.408, 0.4828, 0.8174], ["O", "2a", 0.456, 0.1627, 0.4383], ["O", "2a", 0.4738, 0.4967, 0.3131], ["N", "2a", 0.2115, 0.9443, 0.926], ["N", "2a", 0.3746, 0.2967, 0.3554]], "relaxed_in": "r²SCAN+rVV10", "starting_structure": "a measured one from the Crystallography Open Database"}, "values": {"r²SCAN_gap_without_the_coupling_eV": 2.32, "r²SCAN_gap_with_the_coupling_eV": 2.32, "valence_top_at": "zone-boundary point k = (0, 0.5, 0)", "conduction_bottom_at": "near k = (0, 0.25, 0.5)", "valence_spin_splitting_meV": 0, "conduction_spin_splitting_meV": 0}, "ground_state": {"method": "r²SCAN+rVV10", "program": "dft", "energy_above_hull_meV_per_atom": 500, "magnetic_order": "none"}, "notes_on_the_results": {"notes": ["Without the coupling, neither edge is a threefold level that lies clear of the other bands, so no split-off energy is given.", "Spins at the valence edge: the band's two branches lie within 1 meV of each other. At the zone-boundary point k = (0, 0.5, 0) the level is fourfold, or nearly, so no one linear coefficient describes it.", "Spins at the conduction edge: the band's two branches lie within 1 meV of each other. The edge is a valley away from the k-points at which time reversal makes them meet, so it has no linear coefficient."]}, "run_times": {"this_property": ["r²SCAN single point (38 atoms, 24 k-points): 19 s on 4 vCPUs (AMD EPYC).", "r²SCAN single point (38 atoms, 120 k-points): 19 s on 16 vCPUs (AMD EPYC).", "r²SCAN single point with band energies, 2 runs (38 atoms, 24 k-points): 15 s (bands at 37 k-points) and 25 s (bands at 86 k-points) on 16 vCPUs (AMD EPYC).", "r²SCAN+SOC single point with band energies (38 atoms, 24 k-points, with a search for the band edges over many further k-points): 1.8 min on 16 vCPUs (AMD EPYC).", "Together these used 46 vCPU-minutes."]}}